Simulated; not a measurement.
{"material": "amorphous SiO₂", "defect": "Cl in place of O", "method": "These results are calculated by density functional theory, in the hybrid HSE06 unless a key names another functional. The film is modelled by 6 periodic cells, with no surface, which were chosen from 12 for a low energy, a wide gap and few dangling bonds. First the learned potential PET-MAD-S 1.6 quenched them from the melt at about 80 K/ps, with springs to keep hot anions from pairing. r²SCAN then aged each by keeping whichever of over 100 local disturbances lowered it, and r²SCAN+rVV10 relaxed it to zero stress. Plain r²SCAN then relaxed its atoms once more. Each site is a random O atom of a cell. The film only relaxes about the defect, and isn't melted or annealed with it, so an impurity that was there during growth may be bonded otherwise. Our plane-wave PAW DFT code relaxed each charge at fixed volume and spin, first in r²SCAN (500 eV) from distorted starts and from the neighbouring charges' structures, and then in HSE06 (450 eV) from the best of those, at the k-point (¼, ¼, ¼), with Γ too for the band edges. Spin–orbit coupling and zero-point motion are left out. Charged cells have Kumagai and Oba's correction, and vertical levels that of Gake et al., both in our own code, with the film's dielectric constants from perturbation theory in r²SCAN, at Γ in one to three of its cells.", "known_error": "In our tests, mostly on vacancies, H and main-group guests in oxides and nitrides, a site's thermodynamic level in HSE06 moved by 0.05 eV in VASP at the same structures (root mean square), by 0.2 in a cell four times as large, and by 0.2 with 60% more starts, which moved a mean of six sites by 0.1. Most hardly moved, and a few by 1 eV or more. Those starts moved HSE06's vertical levels by 0.4 eV, and formation energies in both HSE06 and r²SCAN by 0.2, apart from two sites in Si₃N₄. Where we compared them, HSE06's gaps of such cells lay from about 1.5 eV under measured ones (SiO₂ and AlN) to about 1 over (Nb₂O₅), so whether a level near an edge is in a real film's gap isn't settled.", "check_against_measurements": "In HSE06, eleven vertical levels in amorphous oxides were 0.9 eV from measured absorption, photoemission and detrapping energies (root mean square), which misses our bar of 0.6, though an absorption also has the attraction that these leave out. The error in a change was 1.2 eV, against 2.1 for predicting none. HSE06's thermodynamic levels in two silicate glasses failed against redox potentials in melts: under 80% of pairs were in order, and changes were worse than predicting none. A melt compensates each charge and these cells don't, and the errors follow the defect's charge, by about 1 eV for each unit.", "warnings": ["Some of these results are doubtful; see the notes after them."], "definitions": "A level is the Fermi level at which two relaxed charges are equal in energy, whatever barrier lies between them. A vertical level keeps the atoms of its first charge, and has no attraction between electron and hole. Each method's edges are its own highest filled and lowest empty levels of the same cell with nothing added. They can be tail states, and they and the film's own traps can lie on the miscoordinated atoms that a fast quench leaves. U is the level at which a charge gains an electron less that at which it loses one. It is given only at sites where every carrier is on or beside the defect, so its mean needn't be the difference of the mean levels. A carrier counts as spread if under about half of it lies in a sphere of 15 atoms' volume. So small a cell can't hold a shallow, hydrogen-like state. A state with no unpaired electron is spin-restricted. Each method has its own state of each charge, which is the lowest that it found, except that one with a spread carrier has to be 0.7 eV lower to count, and one with a carrier trapped elsewhere 0.5 eV. Charges that weren't tried can be lower, as the film itself can trap further carriers. A bond is any contact within 0.45 Å of the covalent radii's sum that no third atom bridges at over 80°. Formation energies have the Fermi level at the method's own valence edge, and exchange atoms with Cl₂ molecules and O₂ molecules. They leave out what the glass itself gained, where undoing the defect shows a gain. An atom's spin or share is that in its Voronoi cell.", "charges_tried": ["+1", "0", "−1"], "site": "1 of 6", "place_angstrom": [7.08, 10.49, 5.05], "bonds_of_the_O_that_was_there_in_r2scan": "Si at 1.61, Si at 1.61 Å", "the_host_cells_atoms_by_number_of_bonds_in_r2scan": {"O": {"2": 72}, "Si": {"4": 36}}, "structure_before_relaxing_made_from_the_r2scan_host": {"lattice_angstrom": [[11.376, -0.183, 0.083], [-0.183, 11.779, 0.377], [0.083, 0.377, 11.96]], "positions_angstrom": {"O1": [1.97, 9.82, 11.91], "O2": [2.3, 9.64, 4.19], "O3": [10.48, 2.21, 10.49], "O4": [1.3, 4.61, 3.98], "O5": [5.87, 3.27, 6.01], "O6": [4.55, 8.43, 3.78], "O7": [4.61, 11.02, 4.01], "O8": [11.03, 9.3, 10.87], "O9": [1.16, 7.24, 3.78], "O10": [1.61, 10.75, 9.49], "O11": [3.93, 6.27, 11.7], "O12": [4.97, 10.13, 6.44], "O13": [10.45, 5.49, 7.13], "O14": [9.49, 6.19, 12.12], "O15": [6.29, 6.56, 4.25], "O16": [8.74, 8.62, 4.32], "O17": [3.85, 6.69, 9.14], "O18": [0.23, 9.35, 2.57], "O19": [5.28, 1.68, 1.22], "O20": [6.49, 10.69, 10.13], "O21": [9.2, 9.83, 6.56], "O22": [8.81, 4.47, 2.39], "O23": [4.32, 10.02, 8.95], "O24": [0.41, 2.1, 4.07], "O25": [6.4, 5.69, 6.76], "O26": [2.71, 11.08, 7.15], "O27": [5.01, 6.68, 1.91], "O28": [6.47, 3.86, 8.61], "O29": [10.86, 10.85, 0.69], "O30": [0.01, 9.15, 5.22], "O31": [6.12, 5.9, 10.27], "O32": [1.33, 6.48, 8.06], "O33": [1.57, 1.25, 7.79], "O34": [4.58, 4.18, 1.63], "O35": [8.68, 10.7, 11.4], "O36": [2.53, 0.57, 12.23], "O37": [7.26, 2.81, 3.79], "O38": [0.4, 1.68, 1.44], "O39": [8.39, 0.94, 9.36], "O40": [8.34, 3.88, 6.79], "O41": [9.13, 7.06, 2.36], "O42": [0.98, 3.34, 6.29], "O43": [11.14, 4.56, 11.08], "O44": [3.51, 9.99, 1.9], "O45": [5.22, 8.38, 10.73], "O46": [10.27, 3.97, 5.01], "O47": [10.62, 11.44, 3.35], "O48": [2.98, 8.46, 7.41], "O49": [6.85, 8.41, 2.46], "O50": [8.49, 4.7, 10.19], "O51": [8.59, 6.02, 5.35], "O52": [1.84, 8.19, 9.87], "O53": [10.85, 8.11, 7.69], "O54": [10.34, 6.46, 9.56], "O55": [6.0, 0.86, 5.24], "O56": [10.48, 1.89, 7.87], "O57": [2.49, 5.82, 1.98], "O58": [6.36, 3.37, 11.1], "O59": [7.77, 2.43, 1.17], "O60": [2.82, 2.29, 1.79], "O61": [9.56, 1.97, 2.91], "O62": [0.11, 10.85, 7.28], "O63": [9.08, 9.69, 2.03], "O64": [10.58, 11.65, 9.97], "O65": [0.95, 3.55, 8.92], "O66": [7.04, 0.82, 11.59], "O67": [11.23, 5.51, 2.11], "O68": [4.67, 2.54, 3.69], "O69": [4.29, 10.86, 11.42], "O70": [1.66, 2.88, 11.32], "O71": [7.17, 8.11, 6.27], "Si72": [8.43, 8.43, 2.76], "Si73": [10.99, 1.27, 2.9], "Si74": [2.52, 7.44, 8.6], "Si75": [9.83, 5.47, 10.72], "Si76": [10.29, 10.69, 11.25], "Si77": [1.83, 1.63, 0.7], "Si78": [5.08, 9.95, 10.34], "Si79": [6.75, 4.14, 7.05], "Si80": [5.96, 2.37, 4.67], "Si81": [9.43, 4.84, 6.08], "Si82": [3.73, 9.78, 3.46], "Si83": [5.6, 11.08, 5.29], "Si84": [8.33, 2.94, 2.59], "Si85": [7.11, 6.62, 5.65], "Si86": [11.09, 6.58, 8.14], "Si87": [2.96, 10.51, 0.49], "Si88": [1.41, 11.43, 8.04], "Si89": [4.35, 2.66, 2.11], "Si90": [10.75, 9.39, 6.72], "Si91": [0.4, 3.38, 10.44], "Si92": [3.75, 9.9, 7.46], "Si93": [4.8, 6.82, 10.46], "Si94": [0.4, 3.55, 4.8], "Si95": [1.25, 9.54, 10.5], "Si96": [0.92, 8.83, 3.95], "Si97": [9.98, 1.26, 9.28], "Si98": [6.57, 1.88, 0.26], "Si99": [9.66, 5.68, 1.75], "Si100": [1.19, 5.85, 2.94], "Si101": [0.66, 2.57, 7.66], "Si102": [8.03, 9.31, 5.59], "Si103": [5.67, 7.51, 3.1], "Si104": [7.53, 11.69, 10.82], "Si105": [10.56, 10.31, 2.19], "Si106": [3.94, 5.63, 1.33], "Si107": [6.88, 4.48, 10.05], "Cl108": [7.08, 10.49, 5.05]}}, "gap_in_hse06_ev": 7.56, "gap_in_r2scan_ev": 6.42, "levels": [{"charges": "+1/0", "above_valence_edge_in_hse06_ev": 5.11, "below_conduction_edge_in_hse06_ev": 2.45, "above_valence_edge_in_r2scan_ev": 4.16, "notes_on_hse06": ["Here the spin changes on the atoms beside the Cl, and hardly on the Cl itself."]}, {"charges": "0/−1", "above_valence_edge_in_hse06_ev": 4.05, "below_conduction_edge_in_hse06_ev": 3.51, "above_valence_edge_in_r2scan_ev": 3.16, "notes_on_hse06": ["Here the spin changes on the atoms beside the Cl, and hardly on the Cl itself."]}, {"charges": "+1/−1", "above_valence_edge_in_hse06_ev": 4.58, "below_conduction_edge_in_hse06_ev": 2.98, "above_valence_edge_in_r2scan_ev": 3.66}], "vertical_levels": [{"from_charge": "0", "to_charge": "+1", "above_valence_edge_in_hse06_ev": 2.04, "below_conduction_edge_in_hse06_ev": 5.52}, {"from_charge": "0", "to_charge": "−1", "above_valence_edge_in_hse06_ev": 7.45, "below_conduction_edge_in_hse06_ev": 0.12}, {"from_charge": "−1", "to_charge": "0", "above_valence_edge_in_hse06_ev": 2.04, "below_conduction_edge_in_hse06_ev": 5.52}], "u_by_charge_in_hse06_ev": {"0": -1.06}, "states_in_hse06": [{"charge": "+1", "unpaired_electrons": 0, "lowest_of_the_charges_tried_at_fermi_levels": "below 4.58 eV", "formation_energy_in_hse06_ev": 0.52, "formation_energy_in_r2scan_ev": 1.33, "correction_included_in_hse06_ev": 0.52, "bonds_of_the_added_Cl": "Si at 2.15, Si at 2.21 Å", "other_minima": [{"uncorrected_energy_over_this_in_hse06_ev": 0.08, "unpaired_electrons": 0}], "unpaired_electrons_tried_in_either_method": [0], "starts": {"HSE06": 2, "r²SCAN": 10}, "largest_force_ev_per_angstrom": 0.029, "relaxed_positions_of_atoms_that_moved_over_0.15_angstrom": {"O2": [2.4, 9.2, 4.13], "O5": [5.87, 3.42, 5.98], "O6": [4.95, 8.81, 3.69], "O7": [4.19, 11.18, 4.15], "O9": [0.93, 7.07, 3.59], "O15": [6.15, 6.59, 4.32], "O22": [8.64, 4.45, 2.39], "O24": [0.32, 2.01, 4.18], "O27": [4.71, 6.79, 2.09], "O38": [0.47, 1.57, 1.54], "O41": [9.42, 6.96, 2.36], "O47": [10.47, 11.41, 3.36], "O49": [7.0, 8.03, 2.28], "O55": [5.72, 1.0, 5.37], "O57": [2.38, 5.64, 1.89], "O62": [0.18, 10.88, 7.12], "O67": [11.17, 5.12, 2.0], "Si72": [8.54, 8.24, 2.66], "Si83": [5.19, 11.28, 5.38], "Si96": [0.9, 8.65, 3.86], "Si99": [9.64, 5.52, 1.7], "Si100": [1.08, 5.65, 2.84], "Si102": [8.18, 9.17, 5.55], "Cl108": [7.24, 10.89, 4.65]}}, {"charge": "0", "unpaired_electrons": 1, "carriers": "on or beside the defect", "formation_energy_in_hse06_ev": 5.64, "formation_energy_in_r2scan_ev": 5.49, "bonds_of_the_added_Cl": "Si at 2.03 Å", "atoms_with_most_spin": [{"atom": "Si83", "spin": 0.66, "from_the_added_atom_angstrom": 2.8, "bonds": "O at 1.62, O at 1.63, O at 1.64 Å"}], "other_minima": [{"uncorrected_energy_over_this_in_hse06_ev": -0.22, "unpaired_electrons": 1, "carriers": "some trapped elsewhere in the film"}], "unpaired_electrons_tried_in_either_method": [1], "starts": {"HSE06": 2, "r²SCAN": 18}, "largest_force_ev_per_angstrom": 0.026, "relaxed_positions_of_atoms_that_moved_over_0.15_angstrom": {"O2": [2.14, 9.67, 4.0], "O6": [4.48, 8.58, 3.8], "O7": [4.24, 11.2, 3.9], "O9": [1.21, 7.21, 3.62], "O10": [1.55, 10.68, 9.34], "O11": [3.96, 6.42, 11.69], "O12": [4.89, 10.15, 6.23], "O13": [10.54, 5.68, 7.05], "O15": [6.14, 6.6, 4.33], "O16": [8.49, 8.89, 4.4], "O18": [-0.02, 9.3, 2.59], "O21": [9.38, 8.87, 6.9], "O22": [8.65, 4.57, 2.32], "O23": [4.37, 10.05, 8.79], "O26": [2.62, 10.95, 7.01], "O27": [4.78, 6.69, 2.07], "O30": [0.01, 8.92, 5.22], "O32": [1.51, 6.25, 8.2], "O33": [1.53, 1.19, 7.63], "O34": [4.57, 4.21, 1.46], "O40": [8.41, 4.04, 6.88], "O41": [9.07, 7.14, 2.47], "O44": [3.51, 9.9, 1.75], "O47": [10.47, 11.49, 3.34], "O51": [8.51, 6.14, 5.41], "O53": [11.52, 8.07, 7.86], "O55": [5.83, 0.9, 5.08], "O57": [2.36, 5.65, 1.83], "O61": [9.67, 2.17, 2.82], "O62": [0.03, 10.79, 7.14], "O63": [8.9, 9.76, 2.06], "O68": [4.72, 2.78, 3.65], "O69": [4.25, 10.85, 11.28], "O71": [6.97, 8.16, 6.32], "Si72": [8.29, 8.5, 2.84], "Si81": [9.44, 4.99, 6.09], "Si82": [3.58, 9.84, 3.34], "Si83": [5.41, 11.13, 5.03], "Si86": [11.32, 6.5, 8.2], "Si88": [1.34, 11.37, 7.89], "Si90": [10.96, 9.12, 6.79], "Si96": [0.83, 8.75, 3.85], "Si102": [8.15, 9.19, 5.93], "Si103": [5.53, 7.55, 3.17], "Si105": [10.4, 10.33, 2.2], "Cl108": [7.88, 11.15, 6.38]}}, {"charge": "−1", "unpaired_electrons": 0, "carriers": "on or beside the defect", "lowest_of_the_charges_tried_at_fermi_levels": "above 4.58 eV", "formation_energy_in_hse06_ev": 9.69, "formation_energy_in_r2scan_ev": 8.65, "correction_included_in_hse06_ev": 0.31, "bonds_of_the_added_Cl": "Si at 2.39 Å", "shortest_new_or_shortened_unbridged_contacts_between_the_films_cations": ["Si83–Si102 at 2.41 Å"], "unpaired_electrons_tried_in_either_method": [0, 2], "starts": {"HSE06": 1, "r²SCAN": 20}, "largest_force_ev_per_angstrom": 0.043, "relaxed_positions_of_atoms_that_moved_over_0.15_angstrom": {"O2": [2.36, 9.37, 4.29], "O6": [4.76, 8.58, 3.66], "O7": [4.46, 11.0, 4.36], "O9": [1.05, 7.15, 3.7], "O12": [5.13, 10.17, 6.6], "O16": [8.37, 8.74, 4.26], "O18": [0.37, 9.42, 2.56], "O21": [9.08, 9.92, 6.41], "O23": [4.25, 10.17, 9.06], "O30": [-0.1, 9.08, 5.12], "O32": [1.26, 6.64, 8.04], "O34": [4.59, 4.16, 1.78], "O36": [2.61, 0.66, 12.12], "O41": [9.27, 7.01, 2.52], "O44": [3.38, 10.2, 2.05], "O48": [3.11, 8.47, 7.51], "O49": [6.94, 8.16, 2.14], "O53": [10.67, 8.15, 7.6], "O55": [6.26, 0.74, 5.33], "O61": [9.63, 2.05, 2.8], "O63": [9.23, 9.53, 1.96], "O67": [11.21, 5.33, 2.08], "O68": [4.79, 2.33, 3.69], "O69": [4.4, 10.79, 11.6], "Si80": [6.08, 2.2, 4.69], "Si83": [5.87, 10.95, 5.26], "Si90": [10.61, 9.41, 6.59], "Si102": [7.73, 9.45, 5.59], "Cl108": [7.01, 11.39, 3.2]}}], "notes_on_the_results": {"warnings": ["HSE06 often shares a hole between two O in silica, as at five of our six sites of Al there, where spin resonance finds it on one."]}}